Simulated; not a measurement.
{"formula": "Ba2H3I", "space_group": "P-3m1", "property": "band gap under pressure", "method": {"name": "r²SCAN, from cells of slightly less and more volume with the shape and atoms relaxed, at 0 K", "program": "dft", "known_error": "In our tests of r²SCAN on nine mostly stiff crystals without moments, the gap's dE/d ln V was on average 1.0 eV from the measured one and its dE/dP 7 meV per GPa, though a soft crystal's error per GPa can be many times that."}, "notes": ["The slopes leave out spin–orbit coupling, which can change them.", "The remaining notes are on the crystal's structure and ground state.", "The gap in r²SCAN is typically 20 to 30% too narrow, by our tests."], "caution": "Some of these results are doubtful; see the notes after them.", "values": {"gap_slope_with_pressure_meV_per_GPa": -23.0, "gap_slope_with_log_volume_eV": 0.67, "least_direct_gap_slope_with_log_volume_eV": -0.42, "hydrostatic_bulk_modulus_GPa": 29.2}, "structure": {"cell": {"a": 4.511, "c": 8.094}, "sites": [["Ba", "2d", "1/3", "2/3", 0.184], ["H", "1a", 0, 0, 0], ["H", "2d", "1/3", "2/3", 0.8564], ["I", "1b", 0, 0, 0.5]], "relaxed_in": "r²SCAN", "starting_structure": "a calculated one from the Materials Project"}, "ground_state": {"method": "r²SCAN", "program": "dft", "energy_above_hull_meV_per_atom": 0, "band_gap_eV": 2.75, "band_gap_with_spin_orbit_eV": 2.75, "magnetic_order": "none"}, "notes_on_the_results": {"notes": ["With 2% less and more volume (steps of 0.02 in ln V), and the shape and atoms relaxed, the pressure changes by +0.61 and −0.56 GPa, which is a bulk modulus of 29.2 GPa. Each 1% of volume changes a by 0.31% and c by 0.38%.", "The r²SCAN gap changes by −14 meV when squeezed and by +13 meV when stretched, so dE/d ln V is 0.67 eV and dE/dP is −23.0 meV per GPa.", "The least direct gap changes by +8 meV when squeezed and by −9 meV when stretched, so its dE/d ln V is −0.42 eV and its dE/dP is 14.3 meV per GPa.", "A slope of under 1 eV in the volume is within the method's error, so even its sign is unsure."]}, "run_times": {"this_property": ["r²SCAN relaxation in a fixed cell, 5 runs (6 atoms, 320 k-points): from 9 s (1 step) to 24 s (4 steps) on 4 vCPUs (AMD EPYC), summing to 66 s.", "r²SCAN single point with band energies, 3 runs (6 atoms, 75 k-points, bands at 48 k-points): 9 to 10 s each on 4 vCPUs (AMD EPYC), summing to 29 s.", "Together these used 6.3 vCPU-minutes."]}}